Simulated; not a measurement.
{"material": "amorphous Zr₄₃Ti₃₈Nb₁₉ oxide", "nominal_atomic_percent": {"Nb": 6.14, "O": 67.69, "Ti": 12.28, "Zr": 13.89}, "how_its_cells_were_made": "The learned potential PET-MAD-S 1.6 cooled 6 melts of about 99 atoms (starting temperature 3400 to 3900 K) at 76 to 86 K/ps, with its pressure corrected to DFT's, to 45% of their starting temperature, and then to 300 K in a few ps. VASP, in r²SCAN+rVV10 without spin, then relaxed each glass's atoms and volume at 0 K. Springs kept the hot anions from pairing. So fast a quench leaves more disorder than a real glass has, and the composition may really crystallise or unmix.", "cell": "Number 5 of 6. One cell's values scatter about the glass's.", "atoms_in_the_cell": {"Nb": 6, "O": 65, "Ti": 12, "Zr": 13}, "structure": {"method": "A learned potential's quench, last relaxed in r²SCAN+rVV10 by our DFT code.", "cubic_cell_side_angstrom": 10.642, "positions_angstrom": {"Nb": [[0.69, 6.04, 1.59], [9.2, 3.39, 8.65], [10.44, 4.88, 5.3], [7.14, 5.06, 5.54], [5.95, 2.23, 6.16], [6.21, 4.28, 10.12]], "O": [[3.88, 4.53, 3.18], [7.69, 6.35, 6.75], [6.88, 1.03, 0.8], [9.36, 2.17, 10.01], [4.15, 9.81, 5.36], [3.82, 2.84, 5.59], [1.78, 0.2, 3.38], [8.06, 9.36, 1.41], [10.47, 9.76, 0.38], [10.23, 2.2, 7.42], [1.77, 1.88, 1.28], [8.82, 5.44, 4.43], [6.47, 9.44, 6.62], [0.9, 5.03, 3.8], [7.2, 7.32, 2.53], [7.49, 2.94, 5.02], [1.69, 4.36, 1.35], [1.72, 0.28, 9.99], [9.6, 0.28, 5.59], [1.25, 8.7, 5.33], [1.24, 8.07, 8.17], [2.97, 10.31, 8.0], [5.86, 6.75, 5.2], [0.32, 6.25, 6.35], [10.31, 9.55, 3.17], [2.18, 2.74, 3.62], [8.04, 4.96, 9.02], [2.22, 2.65, 8.55], [7.67, 1.37, 6.95], [6.42, 4.98, 3.65], [9.73, 6.92, 2.43], [2.64, 5.74, 8.14], [6.88, 2.77, 9.18], [4.92, 4.91, 9.05], [5.13, 9.65, 9.04], [5.85, 4.16, 6.55], [5.12, 3.47, 0.73], [8.07, 8.79, 4.58], [10.04, 1.27, 1.88], [2.8, 9.76, 1.32], [5.26, 9.18, 0.95], [5.14, 1.12, 7.53], [10.31, 10.3, 8.25], [5.47, 1.22, 4.8], [10.15, 2.86, 4.44], [2.15, 7.08, 2.08], [7.1, 5.5, 0.7], [3.06, 8.17, 10.14], [4.43, 0.88, 10.6], [3.26, 5.92, 5.2], [1.71, 0.74, 5.89], [4.2, 1.42, 2.6], [4.75, 6.73, 0.59], [0.47, 6.75, 10.6], [9.03, 8.17, 7.82], [4.01, 7.88, 7.31], [8.58, 7.52, 10.16], [6.25, 7.24, 9.14], [0.04, 4.45, 8.93], [1.41, 3.93, 6.18], [6.08, 10.12, 3.17], [8.95, 4.05, 6.6], [9.73, 4.42, 1.8], [7.85, 10.44, 9.24], [4.51, 7.75, 3.22]], "Ti": [[1.23, 0.11, 1.37], [2.77, 4.09, 4.79], [1.64, 4.21, 8.02], [7.89, 6.79, 8.51], [4.59, 9.72, 7.21], [5.45, 0.28, 1.74], [3.37, 10.08, 9.96], [3.66, 7.98, 1.41], [9.08, 2.16, 5.79], [4.67, 6.1, 3.93], [0.59, 10.2, 4.69], [8.84, 8.57, 2.93]], "Zr": [[4.18, 6.84, 9.08], [2.07, 7.37, 6.58], [6.05, 8.8, 4.66], [0.34, 2.97, 2.48], [1.29, 0.86, 7.97], [3.4, 3.1, 1.75], [8.49, 10.02, 7.16], [6.79, 7.79, 0.58], [8.85, 0.43, 0.46], [6.1, 0.83, 9.37], [8.08, 5.48, 2.48], [10.41, 8.45, 9.4], [3.33, 1.01, 4.56]]}}, "density": {"method": "The volume that VASP's r²SCAN+rVV10 gave after the learned potential's quench.", "known_error": "It was 4% from the measured density (root mean square) in 45 oxide glasses and dense films.", "g_per_cm3": 4.63}, "thermal_conductivity": {"method": "Calculated by the harmonic theory of Allen and Feldman, in r²SCAN+rVV10 without spin, by our plane-wave PAW DFT code. That relaxed the cell's atoms again at its volume, to 0.003 eV/Å, and found its force constants by perturbation theory, at 500 eV and Γ. They were interpolated to 4×4×4 wavevectors, with the long-ranged forces of the Born charges. A mode's diffusivity sums its couplings to the others by the heat flux, and we gave that sum's delta function a Gaussian's standard deviation of 1.2 meV, which is four spacings of the lower half of the modes. The modes have Bose–Einstein statistics, and the structure is frozen at every temperature. Anharmonicity, the long free paths of sound waves, any electrons' heat and a film's interfaces are left out.", "known_error": "It usually reads low, and it failed its check on films. For about 55 bulk oxide glasses at room temperature, it gave a median 0.8 of the measured value, and 0.65 to 1.1 for eight in ten. About a quarter of those were measured as diffusivities, which we multiplied by our own heat capacities. For 19 oxide and nitride films the median was 0.8 too, but that range was 0.5 to 1.6, and it predicted the changes between one laboratory's films no better than assuming none. In–Zn and In–Ga–Zn oxides read 0.45 to 0.75, and no oxide of Hf or Zr could be checked. Other temperatures are nearly unchecked, and the cold values can be much lower still, as Si₃N₄'s was at 100 K.", "at_300_k_w_per_m_k": 0.954, "along_x_y_and_z_at_300_k_w_per_m_k": [1.04, 0.94, 0.883], "by_temperature_w_per_m_k": {"100 K": 0.446, "150 K": 0.64, "200 K": 0.781, "250 K": 0.882, "300 K": 0.954, "400 K": 1.05, "500 K": 1.1, "600 K": 1.13}}, "dielectric_response": {"method": "Perturbation theory in r²SCAN+rVV10 by our DFT code, on a shifted 2×2×2 mesh, with the ions' part from the harmonic modes at Γ. One soft mode can dominate that part in a cell.", "known_error": "These weren't themselves checked against measurements. In 356 oxide cells both constants were a median 2% above those of a method in VASP, whose static constant erred by about 25% against measured oxides. That one was 1.6 to 1.8 times too high for five of nine films with much La or Zr, and only 0.4 to 0.6 of the four highest measured constants, those of Nb₂O₅, SrTa₂O₆, LaLuO₃ and a bismuth borate.", "electronic_dielectric_constant": 4.89, "static_dielectric_constant": 24.6, "mean_born_charges_e": {"Nb": 5.74, "O": -2.57, "Ti": 4.98, "Zr": 5.59}}, "run_times": ["r²SCAN+rVV10 relaxation, perturbation theory with a field and Allen–Feldman sums in our DFT code (96 atoms): 500 s on 16 vCPUs (AMD EPYC)."]}